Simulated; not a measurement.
{"material": "amorphous Si₆₉La₂₁Al₁₀ oxynitride with 50% N", "nominal_atomic_percent": {"Al": 4.04, "La": 8.48, "N": 29.81, "O": 29.81, "Si": 27.87}, "how_its_cells_were_made": "The learned potential PET-MAD-S 1.6 cooled 6 melts of about 101 atoms (starting temperature 3700 to 4200 K) at 82 to 93 K/ps, with its pressure corrected to DFT's, to 45% of their starting temperature, and then to 300 K in a few ps. VASP, in r²SCAN+rVV10 without spin, then relaxed each glass's atoms and volume at 0 K. Springs kept the hot anions from pairing. So fast a quench leaves more disorder than a real glass has, and the composition may really crystallise or unmix.", "cell": "Number 3 of 6. One cell's values scatter about the glass's.", "atoms_in_the_cell": {"Al": 4, "La": 8, "N": 30, "O": 29, "Si": 28}, "structure": {"method": "A learned potential's quench, last relaxed in r²SCAN+rVV10 by our DFT code.", "cubic_cell_side_angstrom": 10.825, "positions_angstrom": {"Al": [[9.79, 3.11, 1.41], [10.34, 9.14, 6.79], [1.05, 2.63, 9.66], [9.46, 1.56, 3.97]], "La": [[7.29, 10.24, 6.27], [1.23, 6.83, 4.74], [7.55, 7.03, 8.16], [9.16, 0.06, 9.57], [1.83, 5.15, 1.14], [4.2, 2.72, 10.71], [3.46, 5.13, 8.19], [6.63, 8.77, 2.16]], "N": [[6.54, 0.38, 2.91], [4.19, 10.41, 10.43], [5.24, 1.07, 5.55], [1.65, 6.64, 8.09], [8.43, 4.33, 0.8], [4.6, 2.43, 8.29], [8.56, 8.45, 3.38], [3.38, 5.24, 3.33], [8.63, 1.74, 0.8], [6.66, 6.42, 10.61], [10.79, 1.7, 5.27], [2.91, 9.21, 8.29], [4.77, 2.53, 3.36], [8.82, 1.26, 7.11], [4.0, 3.58, 6.04], [6.65, 0.63, 8.69], [2.62, 7.75, 2.98], [7.02, 10.39, 0.34], [7.74, 2.02, 4.62], [0.3, 10.69, 7.67], [7.4, 6.13, 2.63], [2.33, 2.89, 3.84], [0.86, 7.28, 0.89], [3.0, 1.46, 1.4], [1.45, 8.88, 6.28], [0.32, 2.62, 7.9], [2.96, 0.64, 6.54], [5.81, 4.55, 4.67], [5.32, 7.21, 4.12], [3.65, 7.02, 6.45]], "O": [[4.51, 9.37, 5.36], [6.28, 2.28, 0.93], [1.96, 9.75, 1.04], [0.7, 4.25, 5.6], [9.68, 9.78, 5.29], [10.37, 2.98, 3.15], [10.21, 6.16, 3.59], [0.31, 3.3, 0.35], [6.72, 2.97, 6.92], [3.24, 0.21, 3.78], [10.14, 7.33, 6.85], [5.84, 5.31, 7.46], [1.8, 1.02, 9.99], [6.3, 8.03, 6.53], [8.98, 7.03, 0.9], [5.73, 9.03, 9.07], [8.68, 9.21, 7.81], [7.0, 3.22, 9.5], [10.02, 7.13, 9.44], [4.8, 7.1, 1.62], [2.3, 3.86, 9.77], [9.07, 3.86, 6.3], [10.32, 5.08, 8.06], [0.41, 8.94, 3.16], [9.56, 0.17, 2.97], [4.19, 5.08, 0.09], [4.06, 7.4, 9.94], [7.87, 6.34, 5.01], [9.99, 9.31, 0.04]], "Si": [[8.19, 2.51, 6.19], [3.98, 6.8, 3.06], [9.79, 9.55, 3.65], [1.5, 8.48, 1.96], [10.55, 1.29, 6.94], [8.74, 6.78, 3.63], [10.24, 7.74, 0.14], [7.81, 5.9, 0.96], [10.56, 3.93, 6.97], [5.02, 6.46, 0.13], [4.01, 3.88, 4.2], [2.46, 7.88, 7.28], [0.78, 2.96, 4.47], [4.1, 1.95, 6.71], [0.01, 6.6, 8.13], [6.27, 2.21, 8.42], [5.64, 4.24, 6.28], [1.92, 10.26, 7.28], [4.92, 7.82, 5.69], [6.54, 5.94, 4.1], [4.09, 8.98, 9.44], [3.27, 1.68, 3.02], [7.18, 0.88, 1.42], [6.11, 1.61, 4.03], [5.93, 10.48, 9.89], [2.65, 0.2, 0.34], [3.91, 0.0, 5.23], [7.6, 3.02, 0.2]]}}, "density": {"method": "The volume that VASP's r²SCAN+rVV10 gave after the learned potential's quench.", "known_error": "It was 4% from the measured density (root mean square) in 45 oxide glasses and dense films.", "g_per_cm3": 3.78}, "thermal_conductivity": {"method": "Calculated by the harmonic theory of Allen and Feldman, in r²SCAN+rVV10 without spin, by our plane-wave PAW DFT code. That relaxed the cell's atoms again at its volume, to 0.003 eV/Å, and found its force constants by perturbation theory, at 500 eV and Γ. They were interpolated to 4×4×4 wavevectors, with the long-ranged forces of the Born charges. A mode's diffusivity sums its couplings to the others by the heat flux, and we gave that sum's delta function a Gaussian's standard deviation of 1.5 meV, which is four spacings of the lower half of the modes. The modes have Bose–Einstein statistics, and the structure is frozen at every temperature. Anharmonicity, the long free paths of sound waves, any electrons' heat and a film's interfaces are left out.", "known_error": "It usually reads low, and it failed its check on films. For about 55 bulk oxide glasses at room temperature, it gave a median 0.8 of the measured value, and 0.65 to 1.1 for eight in ten. About a quarter of those were measured as diffusivities, which we multiplied by our own heat capacities. For 19 oxide and nitride films the median was 0.8 too, but that range was 0.5 to 1.6, and it predicted the changes between one laboratory's films no better than assuming none. In–Zn and In–Ga–Zn oxides read 0.45 to 0.75, and no oxide of Hf or Zr could be checked. Other temperatures are nearly unchecked, and the cold values can be much lower still, as Si₃N₄'s was at 100 K.", "at_300_k_w_per_m_k": 0.862, "along_x_y_and_z_at_300_k_w_per_m_k": [0.848, 0.869, 0.869], "by_temperature_w_per_m_k": {"100 K": 0.373, "150 K": 0.553, "200 K": 0.688, "250 K": 0.787, "300 K": 0.862, "400 K": 0.963, "500 K": 1.02, "600 K": 1.06}}, "dielectric_response": {"method": "Perturbation theory in r²SCAN+rVV10 by our DFT code, on a shifted 2×2×2 mesh, with the ions' part from the harmonic modes at Γ. One soft mode can dominate that part in a cell.", "known_error": "These weren't themselves checked against measurements. In 356 oxide cells both constants were a median 2% above those of a method in VASP, whose static constant erred by about 25% against measured oxides. That one was 1.6 to 1.8 times too high for five of nine films with much La or Zr, and only 0.4 to 0.6 of the four highest measured constants, those of Nb₂O₅, SrTa₂O₆, LaLuO₃ and a bismuth borate.", "electronic_dielectric_constant": 3.68, "static_dielectric_constant": 11.6, "mean_born_charges_e": {"Al": 2.76, "La": 3.99, "N": -2.41, "O": -2.07, "Si": 3.19}}, "run_times": ["r²SCAN+rVV10 relaxation, perturbation theory with a field and Allen–Feldman sums in our DFT code (99 atoms): 375 s on 16 vCPUs (AMD EPYC)."]}